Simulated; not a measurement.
{"formula": "RbTaCl6", "space_group": "C2/c", "property": "relaxed structure and formation energy", "method": {"name": "r²SCAN+rVV10", "program": "dft"}, "notes": ["A learned potential took the relaxation's first steps, and DFT finished it. No distortion of lower symmetry was looked for, except any that an order of spins or orbitals brings, so the crystal may be unstable against one.", "The values with spin–orbit coupling rest on a further run, with no atom moved. All the others leave it out.", "The hull is built from a list of measured and predicted phases of these elements, in the same method. Most of those were relaxed by a learned potential and then loosely by DFT, which in a few left the potential's cell as it was.", "In our tests the cohesive energies of 22 transition metals missed by 0.4 eV per atom on average, and a compound carries its elements' errors in proportion.", "A label such as Cl1 counts that element's sites, in the structure's order.", "The formation energy is relative to bcc Rb, bcc Ta and Cl₂ molecules.", "Our list of phases has no other structure of this formula, so none was compared.", "The relaxed crystal is itself among the listed phases, one from the Materials Project.", "The gap of a halide in r²SCAN+rVV10 is typically 25 to 35% too narrow, by our tests."], "values": {"formation_energy_eV_per_atom": -1.893, "energy_above_hull_meV_per_atom": 0, "cohesive_energy_eV_per_atom": 4.02, "band_gap_eV": 3.09, "gap_is_direct": true, "least_direct_gap_eV": 3.09, "density_g_per_cm3": 3.73, "volume_Å3_per_atom": 26.69, "magnetic_order": "none", "formation_energy_with_spin_orbit_eV_per_atom": -1.892, "band_gap_with_spin_orbit_eV": 3.02, "least_direct_gap_with_spin_orbit_eV": 3.02, "dimensions_of_bonding": 3, "is_polar": false, "nearest_neighbours_Å": {"Ta–Cl": 2.35, "Rb–Cl": 3.49}, "neighbours": {"Rb": "12 Cl at 3.49 to 3.56 Å [RbCl₁₂ anticuboctahedron]", "Ta": "6 Cl (2 at 2.35 and 4 at 2.36 Å) [TaCl₆ octahedron]", "Cl1": "1 Ta at 2.36 Å and 2 Rb at 3.55 and 3.56 Å", "Cl2": "1 Ta at 2.35 Å and 2 Rb at 3.51 and 3.52 Å", "Cl3": "1 Ta at 2.36 Å and 2 Rb at 3.49 and 3.53 Å"}, "lowest_mixture_of_other_formulas": [{"formula": "TaCl5", "space_group": "C2/m", "share_of_atoms": 0.75, "formation_energy_eV_per_atom": -1.654, "structure_is_from": "the Materials Project"}, {"formula": "RbCl", "space_group": "Pm-3m", "share_of_atoms": 0.25, "formation_energy_eV_per_atom": -2.282, "structure_is_from": "the Materials Project"}], "energy_above_that_mixture_meV_per_atom": -82}, "measured": ["Measured on RbTaCl6 (phase not stated): formation enthalpy -1.767 eV/atom (single crystal, 298 K).", "Measured on RbTaCl6 (phase not stated): formation enthalpy -1363.9 kJ/mol (single crystal, 298 K)."], "structure": {"cell": {"a": 11.859, "b": 6.144, "c": 11.963, "beta": 101.55}, "sites": [["Rb", "4e", 0, 0.0983, 0.25], ["Ta", "4c", 0.25, 0.25, 0], ["Cl", "8f", 0.0782, 0.4004, 0.8945], ["Cl", "8f", 0.147, 0.0618, 0.5351], ["Cl", "8f", 0.214, 0.413, 0.1678]], "relaxed_in": "r²SCAN+rVV10", "before_relaxation": {"source": "a calculated one from the Materials Project", "space_group": "C2/c", "cell": {"a": 12.105, "b": 6.286, "c": 12.216, "beta": 101.82}, "sites": [["Rb", "4e", 0, 0.1074, 0.25], ["Ta", "4c", 0.25, 0.25, 0], ["Cl", "8f", 0.0813, 0.3953, 0.895], ["Cl", "8f", 0.149, 0.0543, 0.5359], ["Cl", "8f", 0.2146, 0.4126, 0.1636]]}}, "notes_on_the_results": {"notes": ["The RbCl in the mixture lies 5 meV per atom below its usual form, which is in space group Fm-3m (COD 9009736).", "No moments survive from a start with parallel spins.", "The band gap is direct, at the zone-boundary point k = (0.5, 0.5, −0.5). Here k is in the reciprocal axes of the conventional cell."], "on_the_method": {"known_error": "On compounds with a large volume per atom in our tests, it missed measured formation enthalpies by 0.06 eV per atom and volumes by 1.7% on average. Its competing phases and elements may have used any of our builds. Put on one zero, their energies agreed within 0.13 meV per atom in nine of ten, but about one magnetic run in fifty ended in another state."}}, "run_times": {"relaxation_and_ground_state": ["The learned potential PET-MAD, first guess at the structure, which DFT may not use (16 atoms): 10 s on 4 vCPUs (AMD EPYC).", "r²SCAN+rVV10 single point, 2 runs (16 atoms): 7 s (24 k-points, spin-polarised) and 8 s (98 k-points) on 16 vCPUs (AMD EPYC).", "r²SCAN+rVV10 single point (16 atoms, 16 k-points): 10 s on 4 vCPUs (Intel Xeon).", "r²SCAN+rVV10 relaxation (16 atoms, 24 k-points, 5 steps): 9 s on 16 vCPUs (AMD EPYC).", "r²SCAN+rVV10 single point with band energies, 3 runs (16 atoms, 24 k-points): from 8 s (bands at 30 k-points) to 16 s (bands at 80 k-points) on 16 vCPUs, summing to 36 s.", "r²SCAN+rVV10+SOC single point with band energies (16 atoms, 16 k-points, bands at 11 k-points): 12 s on 16 vCPUs (AMD EPYC).", "Together these used 21 vCPU-minutes."]}}